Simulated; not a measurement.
{"formula": "Mg2Sn2As3P", "space_group": "C2", "property": "surface energy and band edges", "of": {"face": "(1 0 0)", "termination": "half a plane of As, with MgSn at 1.50 Å beneath it as cut"}, "method": {"name": "r²SCAN+rVV10 on a slab, with HSE06 for the band edges that are marked so", "program": "dft", "known_error": "In our tests on ten faces, ionisation energies were on average 0.4 eV off in HSE06 and 0.8 in r²SCAN, and up to 1.1 and 1.7 too low (MgO), and seven faces' affinities 0.3 and 0.4 eV off on average, and up to 0.9 and 1.2; the surface energy is untested."}, "notes": ["The band edges are the crystal's own, and leave out the face's states in the gap.", "The cut leaves half of one plane on each side, and a face that ends in a whole plane can have very different values.", "The cut breaks 5.5 Mg–As (2.60 to 2.61 Å) and 5.5 Sn–As (2.60 to 2.61 Å) bonds per nm², for the two new faces together.", "The slab is bare and stoichiometric. A learned potential (PET-OMat) chose its cut and starting positions, from which r²SCAN+rVV10 relaxed it, with its middle held. A reconstruction may have been missed.", "The values leave out spin–orbit coupling.", "The remaining notes are on the crystal's structure and ground state.", "The gap in r²SCAN+rVV10 is typically 20 to 30% too narrow, by our tests."], "caution": "Some of these results are doubtful; see the notes after them.", "structure": {"cell": {"a": 13.186, "b": 6.044, "c": 6.004, "beta": 116.86}, "sites": [["Mg", "4c", 0.121, 0, 0.8629], ["Sn", "4c", 0.1242, 0.5105, 0.3777], ["As", "2a", 0, 0.2578, 0], ["As", "4c", 0.2502, 0.2579, 0.7533], ["P", "2b", 0, 0.7493, 0.5]], "relaxed_in": "r²SCAN+rVV10", "starting_structure": "a calculated one from the Open Quantum Materials Database", "slab": {"atoms": 64, "thickness_A": 23.5, "surface_cell": {"a": 6.04, "b": 12.01, "gamma": 90.0}}}, "values": {"surface_energy_J_per_m2": 0.87, "ionisation_energy_eV": 5.43, "electron_affinity_eV": 4.24, "ionisation_energy_hse06_eV": 5.6, "electron_affinity_hse06_eV": 4.11, "gap_at_face_eV": 0.72, "filled_surface_states_above_valence_top_eV": 0.27, "empty_surface_states_below_conduction_bottom_eV": 0.19, "tensile_surface_stress_averaged_over_directions_N_per_m": 1.0, "outer_atoms_move_out_from_slab_middle_A": {"As": 0.09}}, "ground_state": {"method": "r²SCAN+rVV10", "program": "dft", "energy_above_hull_meV_per_atom": 2, "magnetic_order": "none"}, "notes_on_the_results": {"notes": ["Relaxing forms new As–As bonds of 2.46 Å.", "It moves Sn atoms by up to 1.1 Å, so the values are of a face that has rearranged, and may no longer end as it was cut."]}, "run_times": {"this_property": ["The learned potential PET-OMat, first guess at the structure, which DFT may not use (8 atoms): 8 s on 4 vCPUs (Intel Xeon).", "The learned potential PET-OMat, screening and relaxations of candidate slabs, 4 runs (at most 128 atoms): from 46 s (1 face) to 2.6 min (15 faces) on 16 vCPUs, summing to 5.1 min.", "r²SCAN+rVV10 single point, 31 runs: from 7 s (16 atoms, 30 k-points) to 4.8 min (64 atoms, 40 k-points, cell with vacuum) on 16 vCPUs (Intel Xeon), summing to 44 min.", "r²SCAN+rVV10 single point, 8 runs: from 13 s (8 atoms, 63 k-points) to 2.2 min (48 atoms, 15 k-points, cell with vacuum) on 4 vCPUs (Intel Xeon), summing to 5.8 min.", "r²SCAN+rVV10 relaxation in a fixed cell (48 atoms, 6 k-points, cell with vacuum, 6 steps): 2.5 min on 4 vCPUs (Intel Xeon 6975P-C).", "r²SCAN+rVV10 relaxation in a fixed cell, 10 runs (cell with vacuum): from 57 s (24 atoms, 9 k-points, 10 steps) to 3.5 min (64 atoms, 8 k-points, 7 steps) on 16 vCPUs (Intel Xeon), summing to 16 min.", "r²SCAN+rVV10 single point with band energies, 4 runs (64 atoms, cell with vacuum): from 2.7 min (8 k-points, bands at 14 k-points) to 4.0 min (12 k-points, bands at 17 k-points) on 16 vCPUs (Intel Xeon), summing to 14 min.", "r²SCAN+rVV10 single point with band energies, 2 runs (8 atoms, bands at 1 k-point): 9 s (32 k-points) and 13 s (75 k-points) on 4 vCPUs (Intel Xeon).", "HSE06 single point with band energies (8 atoms, 75 k-points, bands at 3 k-points): 33 s on 16 vCPUs (AMD EPYC).", "HSE06 single point, 5 runs (cell with vacuum): from 1.7 min (48 atoms, 2 k-points) to 5.6 min (48 atoms, 6 k-points) on 16 vCPUs (Intel Xeon), summing to 18 min.", "Together these used 26 vCPU-hours.", "These runs were for 7 cuts of its faces together."]}}